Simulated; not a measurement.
{"formula": "V2AlC", "space_group": "P6_3/mmc", "property": "sound speeds, the Debye temperature, and rough estimates of the thermal conductivity", "method": {"name": "Christoffel's equation for sound, starting from the crystal as relaxed in LDA", "program": "dft", "run_in": "LDA", "by_quantity": ["Debye temperature, longitudinal speed of sound, transverse speed of sound: LDA, from the elastic constants"], "in_general": "The elastic constants, from strained cells in the ground state's own method, give the speeds and the Debye temperature. Cahill's model gives the conductivity of a glass, and Slack's formula a rough one for the crystal, with no scattering calculated and the anharmonicity guessed from Poisson's ratio. In our test on 51 measured crystals, with r²SCAN's elastic constants, Slack's was typically off by a factor of 2.6, either way. The ground state's own program gives the stresses. Our own scripts fit the elastic constants to them, and apply the published formulas."}, "values": {"longitudinal_sound_speed_of_a_polycrystal_in_km/s": 8.72, "shear_sound_speed_of_a_polycrystal_in_km/s": 5.36, "Debye_mean_of_the_sound_speeds_in_km/s": 5.9, "highest_sound_speed_in_any_direction_in_km/s": 8.91, "lowest_sound_speed_in_any_direction_in_km/s": 4.92, "acoustic_impedance_of_a_polycrystal_in_MRayl": 44.7, "Debye_temperature_from_the_elastic_constants_in_K": 781, "least_lattice_thermal_conductivity_at_300_K_by_Cahill's_model_in_W/(m_K)": 1.52, "lattice_thermal_conductivity_at_300_K_by_Slack's_formula_in_W/(m_K)": null}, "structure": {"cell": {"a": 2.857, "c": 12.895}, "sites": [["V", "4f", "1/3", "2/3", 0.5855], ["Al", "2c", "1/3", "2/3", 0.25], ["C", "2a", 0, 0, 0]], "relaxed_in": "LDA", "starting_structure": "a calculated one from the Materials Project"}, "notes_on_the_results": {"notes": ["Sound, from the elastic constants by the DFT code's LDA: in a polycrystal 8.72 km/s lengthwise and 5.36 in shear, from a bulk modulus of 194 GPa, a shear modulus of 147 GPa and a density of 5.13 g/cm³. Its acoustic impedance is 44.7 MRayl.", "The three waves' speeds in km/s are 8.58, 5.68 and 5.35 along a; 8.30, 5.68 and 5.68 along c. Over all directions they range from 4.92 to 8.91.", "Debye temperature: 781 K, from a mean speed of 5.90 km/s, which is over the single crystal's directions and weights the slowest waves most.", "Cahill's model gives 1.52 W/(m K) at 300 K for the conductivity that its lattice would have as a glass, which is roughly the least that it could have.", "In LDA it is a metal, whose electrons carry and scatter heat, so Slack's estimate is left out."]}, "run_times": {"this_calculation": ["LDA relaxation in a fixed cell for the elastic constants, 4 runs (8 atoms, 3,456 k-points): from 9 s (3 steps) to 99 s (4 steps) on 16 vCPUs (Intel Xeon), summing to 2.9 min."]}}